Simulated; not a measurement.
{"formula": "TlSnBrF2", "space_group": "P2_1/m", "property": "Bader charges", "method": {"name": "r²SCAN+rVV10, with Bader's analysis of the density", "program": "our DFT code", "known_error": "In our tests on over 100 crystals, our DFT code's and VASP's mean charges of an element differed by 0.01 e in the median, and by about 0.3 e at most, in perchlorates, where our DFT code's match a calculation with all the electrons."}, "notes": ["A Bader charge is not an oxidation state: in a salt it's usually smaller, and in an alloy it also counts how the atoms share the space.", "Our own script averages the atoms' charges, and gives any maximum of the density on a bond between two like atoms of a non-metal or metalloid to those atoms.", "The values leave out spin–orbit coupling.", "The remaining notes are on the crystal's structure and ground state.", "Without spin–orbit coupling, the gap in r²SCAN+rVV10 of a halide of Tl or Pb is typically about 10% too narrow.", "With spin–orbit coupling a gap in r²SCAN+rVV10 is usually too narrow, so it needn't be nearer the real one than the gap without."], "caution": "The crystal's structure or ground state is in some doubt; see the notes after the results.", "values": {"mean_charges_e": {"Tl": 0.74, "Sn": 1.53, "Br": -0.67, "F": -0.8}, "mean_basin_volumes_Å3": {"Tl": 28.7, "Sn": 24.3, "Br": 37.2, "F": 14.7}}, "structure": {"cell": {"a": 6.233, "b": 4.334, "c": 9.058, "beta": 101.3}, "sites": [["Tl", "2e", 0.1816, 0.25, 0.4254], ["Sn", "2e", 0.2059, 0.25, 0.9248], ["Br", "2e", 0.6053, 0.25, 0.2996], ["F", "2e", 0.9386, 0.25, 0.0562], ["F", "2e", 0.9537, 0.25, 0.7447]], "relaxed_in": "r²SCAN+rVV10", "starting_structure": "a calculated one from the Alexandria database"}, "ground_state": {"method": "r²SCAN+rVV10", "program": "our DFT code", "energy_above_hull_meV_per_atom": 33, "magnetic_order": "none"}, "notes_on_the_results": {"notes": ["The remaining notes are on the crystal's structure and ground state.", "The crystal's relaxation moved far from the starting structure."]}, "run_times": {"this_property": ["Our DFT code, r²SCAN+rVV10 single point with Bader charges (10 atoms, 168 k-points): 14 s on 16 vCPUs (Intel Xeon)."]}}